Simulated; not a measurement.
{"title": "Na dissolved in Zr", "series": ["Guests in Zr, on the host's site", "Na in elemental metals, on the host's site"], "method": "Plane-wave PAW DFT in our DFT code, in a neutral periodic cell of the ideal crystal, of fixed size, at 0 K, with no zero-point energy or spin–orbit coupling. The learned potential PET-MAD-S 1.6 proposed starting structures, and gives none of the values. r²SCAN relaxed them with quicker settings: a 2×2×2 k-mesh, a smearing of 0.2 eV, coarser grids, larger cores for a host's late metals, and plane waves that fade out around 390 eV. r²SCAN's energies are single points at those structures, on a 5×5×4 mesh (interpolated from a coarser one) with that cutoff at 390 eV and a search for lower electronic and magnetic states, and are extrapolated from a smearing of 0.1 eV to none. PBEsol, RPBE and optB86b-vdW gave single points on the coarse mesh, with spin only where r²SCAN has moments and with those structures stretched to each one's own lattice, and take r²SCAN's correction for the mesh.", "definitions": "A solution energy is that of putting one guest atom in the crystal, and is positive where that costs energy. The guest comes from body-centred cubic Na. A removed host atom joins the host. A relaxation volume is by how much the defect would swell the crystal at a fixed shape (which the bulk modulus also assumes), from the cell's pressure. The strain energy is roughly what that swelling would take off the solution energy, and hasn't been taken off. A route's highest saddle includes the making of any vacancy, and so is its activation energy in equilibrium, along its easiest direction. Routes and sites that aren't listed aren't compared, and may be lower.", "known_errors": "These solution energies haven't been checked against measurements. In metals, solutes' activation energies by vacancies were on average 6% off the measured ones, and their differences 74%. That misses our mark for the differences. In tests, a final mesh 1.6 times as dense moved 9 solution energies by 0.03 eV on average (0.9% of their size, and 0.06 eV at most). Cells of twice the size moved 15 solution energies by 0.05 eV on average (1.4% of their size, and 0.19 eV at most). VASP in our DFT code's place moved 9 solution energies by 0.01 eV on average (0.3% of their size, and 0.03 eV at most).", "host": {"name": "Zr", "structure": "hexagonal close-packed", "space_group": "P6_3/mmc (194)", "r²SCAN lattice constants, Å": [3.245, 3.245, 5.155], "r²SCAN bulk modulus, GPa": 95, "supercell": "96 sites, at least 12.98 Å from their images"}, "sites": {"on the Zr site": {"solution energy, eV": {"r²SCAN": 1.68, "PBEsol": 1.66, "RPBE": 1.62, "optB86b-vdW": 1.62}, "agreement": "r²SCAN, PBEsol, RPBE and optB86b-vdW put it from 1.62 to 1.68 eV, a spread of 4% of r²SCAN's value.", "in r²SCAN": {"guest's nearest atoms' distances, Å": {"Zr": [3.22, 3.22, 3.22, 3.22, 3.22, 3.22, 3.27, 3.27, 3.27, 3.27, 3.27, 3.27]}, "guest's moment, μB": 0.0, "relaxation volume, Å³": 0.6, "those distances in the perfect crystal, Å": {"Zr": [3.19, 3.19, 3.19, 3.19, 3.19, 3.19, 3.24, 3.24, 3.24, 3.24, 3.24, 3.24]}, "guest's distance from the site, Å": 0.0, "largest move of a host atom, Å": 0.08, "strain energy of the fixed cell, eV": 0.0, "atoms around the guest (x y z from it, Å)": "Zr -1.66 -0.96 -2.59; Zr 0.00 1.92 2.59; Zr 0.00 1.92 -2.59; Zr -1.66 -0.96 2.59; Zr 1.66 -0.96 -2.59; Zr 1.66 -0.96 2.59; Zr 1.66 2.82 0.00; Zr 1.61 -2.85 0.00; Zr -3.27 0.03 0.00; Zr -1.61 -2.85 0.00; Zr -1.66 2.82 0.00; Zr 3.27 0.03 0.00"}}}, "compared": {"each route's highest saddle over the guest on its lowest site, eV": {"by vacancies": {"r²SCAN": 2.85, "PBEsol": 2.61, "RPBE": 2.58, "optB86b-vdW": 2.63}}}, "run_times": ["r²SCAN relaxation of the perfect supercell, in our DFT code (96 atoms): 91 s on 16 vCPUs (AMD EPYC).", "r²SCAN single points at the full cutoff, on the fine mesh with a search for lower electronic states, and on the coarse mesh, in our DFT code (96 atoms): 557 s on 16 vCPUs (AMD EPYC).", "single points in PBEsol, RPBE, optB86b-vdW, in our DFT code (96 atoms): 147 s on 8 vCPUs (AMD EPYC).", "relaxations of a reference crystal or molecule in each functional, in our DFT code, 4 runs (2 atoms): 6 to 18 s each on 8 vCPUs (AMD EPYC).", "a search for single sites' forms with the learned potential PET-MAD-S 1.6, which only proposes structures (96 atoms): 52 s on 4 vCPUs (AMD EPYC).", "r²SCAN relaxations of one site, in our DFT code (96 atoms): 133 s on 8 vCPUs (Intel Xeon 6975P-C).", "r²SCAN single points at the full cutoff, on the fine mesh with a search for lower electronic states, and on the coarse mesh, in our DFT code (96 atoms): 40 s on one H100.", "single points in PBEsol, RPBE, optB86b-vdW, in our DFT code (96 atoms): 11 s on one H100."]}